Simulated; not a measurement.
{"formula": "Ag2CdSiSe2S2", "space_group": "C2", "property": "Seebeck coefficient against doping and temperature", "of": {"carriers": "holes"}, "method": {"name": "Boltzmann equation at a constant relaxation time, on HSE06's bands with spin–orbit coupling, as our own script fitted them to its levels and r²SCAN's", "program": "The DFT code and BoltzTraP2 26.3.1", "known_error": "In our only tests with gaps over 1 eV in r²SCAN, on three oxides and TiCoSb, whose gaps reach 2.2 eV, it fell short of all 14 measured coefficients, typically by a third."}, "notes": ["BoltzTraP2 interpolated the bands from 339 k-points that symmetry leaves distinct, and misses further points near the edges by about 2 meV.", "Each mass is that of one parabolic band with as many holes and the same conductivity or Seebeck coefficient.", "The values without an axis are for grains of all orientations side by side. In so low a symmetry the axes are the conductivity's principal ones, which are found anew at each doping and temperature.", "While one sign of carrier conducts, the coefficient depends on how the relaxation time changes with energy, and not on its length. The second set of values has scattering in proportion to the density of states, which in doped crystals missed measurements by more, nearly always falling short, and sometimes had the wrong sign.", "The highest power factor is sought among the dopings of 10¹⁷ to 10²¹ per cm³ that give the coefficient the carriers' own sign, and leave the Fermi level within 0.5 eV of the gap.", "Doping only moves the Fermi level in the static crystal's bands, which is crude at 10²¹ per cm³. Phonon drag and polarons are left out, and whether the crystal can be so doped or so heated isn't calculated.", "The remaining notes are on the crystal's structure and ground state.", "r²SCAN puts Cu's and Ag's filled d levels too high, so such a compound's gap is typically 0.6 to 1.1 eV too narrow, and can close."], "caution": "Some of these results are doubtful; see the notes after them.", "values": {"net_doping_per_cm3": [1e+18, 1e+19, 1e+20, 1e+21], "seebeck_coefficient_microvolt_per_K": {"300 K": [569, 372, 184, 61], "600 K": [663, 465, 272, 114], "900 K": [723, 525, 329, 152]}, "seebeck_coefficient_with_scattering_by_density_of_states_microvolt_per_K": {"300 K": [506, 311, 140, 2], "600 K": [598, 400, 207, 39], "900 K": [650, 453, 257, 79]}, "seebeck_coefficient_by_axis_microvolt_per_K": {"best conducting": {"300 K": [568, 371, 182, 52], "600 K": [656, 458, 263, 102], "900 K": [711, 513, 317, 139]}, "second": {"300 K": [569, 372, 182, 55], "600 K": [657, 459, 264, 105], "900 K": [714, 516, 320, 142]}, "third": {"300 K": [573, 378, 209, 127], "600 K": [759, 561, 370, 189], "900 K": [814, 616, 418, 218]}}, "conductivity_over_relaxation_time_1e18_per_ohm_m_s": {"300 K": [0.028, 0.28, 2.8, 21], "600 K": [0.024, 0.24, 2.4, 19], "900 K": [0.02, 0.2, 2.0, 17]}, "conductivity_over_relaxation_time_by_axis_1e18_per_ohm_m_s": {"best conducting": {"300 K": [0.043, 0.43, 4.2, 30], "600 K": [0.036, 0.36, 3.5, 26], "900 K": [0.028, 0.28, 2.8, 22]}, "second": {"300 K": [0.039, 0.39, 3.8, 27], "600 K": [0.033, 0.32, 3.2, 24], "900 K": [0.026, 0.26, 2.5, 21]}, "third": {"300 K": [0.0037, 0.036, 0.34, 6.7], "600 K": [0.0049, 0.049, 0.51, 7.4], "900 K": [0.0064, 0.064, 0.65, 7.6]}}, "undoped_seebeck_coefficient_microvolt_per_K": {"900 K": -693}, "undoped_seebeck_coefficient_with_scattering_by_density_of_states_microvolt_per_K": {"900 K": -940}, "undoped_seebeck_coefficient_by_axis_microvolt_per_K": {"best conducting": {"900 K": -608}, "second": {"900 K": -632}, "third": {"900 K": -886}}, "undoped_conductivity_over_relaxation_time_1e18_per_ohm_m_s": {"900 K": 0.00017}, "undoped_conductivity_over_relaxation_time_by_axis_1e18_per_ohm_m_s": {"best conducting": {"900 K": 0.00019}, "second": {"900 K": 0.00018}, "third": {"900 K": 0.00014}}, "undoped_carriers_of_each_sign_per_cm3": {"900 K": 1100000000000000.0}, "fermi_level_below_the_valence_band_top_eV": {"300 K": [-0.1, -0.04, 0.03, 0.18], "600 K": [-0.27, -0.15, -0.02, 0.15], "900 K": [-0.46, -0.29, -0.1, 0.12]}, "conductivity_mass_in_electron_masses": {"300 K": [0.99, 1.0, 1.0, 1.3], "600 K": [1.2, 1.2, 1.2, 1.5], "900 K": [1.4, 1.4, 1.4, 1.7]}, "seebeck_mass_in_electron_masses": {"300 K": [1.8, 1.8, 1.8, 2.1], "600 K": [1.9, 1.9, 1.9, 2.1], "900 K": [2.0, 2.0, 2.0, 2.1]}, "highest_power_factor_over_relaxation_time_1e10_W_per_m_K2_s": {"300 K": 9.5, "600 K": 25, "900 K": 39}, "doping_at_that_power_factor_per_cm3": {"300 K": 1e+20, "600 K": 7e+20, "900 K": 9e+20}, "seebeck_coefficient_at_that_power_factor_microvolt_per_K": {"300 K": 155, "600 K": 130, "900 K": 160}, "gap_of_these_bands_eV": 1.7}, "structure": {"cell": {"a": 13.061, "b": 5.675, "c": 5.685, "beta": 115.06}, "sites": [["Ag", "4c", 0.2498, 0, 0.2875], ["Cd", "2a", 0, 0.5184, 0], ["Si", "2b", 0, 0.0255, 0.5], ["Se", "4c", 0.1207, 0.7959, 0.8344], ["S", "4c", 0.1065, 0.2337, 0.3819]], "relaxed_in": "r²SCAN", "starting_structure": "a calculated one from the Open Quantum Materials Database"}, "ground_state": {"method": "r²SCAN", "program": "dft", "energy_above_hull_meV_per_atom": 33, "magnetic_order": "none"}, "notes_on_the_results": {"notes": ["The bands are r²SCAN's, corrected by a fit to HSE06's own levels at 50 k-points. Near the edges the fit misses a point that is left out of it by about 3 meV, on average.", "The bands have a gap of 1.70 eV, against a gap of 1.08 eV in r²SCAN with spin–orbit coupling.", "Within 0.3 eV of their top, the valence bands have maxima at a point near k = (0, 0.44, 0.5) (2 valleys, in one spin–orbit branch), at the zone-boundary point k = (0.5, 0.5, −0.5) (one valley, in one spin–orbit branch, 0.03 eV lower), at Γ (one valley, 0.12 eV lower), at Γ (one valley, 0.20 eV lower) and further off at other points. Here k is in the reciprocal axes of the conventional cell. Valleys with a barrier of under 15 meV between them count as one. Where the coupling parts the spins, a valley that is named for a point may lie beside it.", "The undoped values hang on the gap, and the coefficient above all on the assumption that electrons and holes have the same relaxation time. At 900 K they hold only for a perfect crystal, since a real one's defects can outnumber so few carriers. At 900 K the coefficient can be tens of μV/K off, since the sums count no state over 18 kT from the Fermi level. At 300 and 600 K the gap is too wide for the sums to give them."]}, "run_times": {"this_property": ["r²SCAN+SOC single point with band energies, 8 runs (8 atoms, 48 k-points): from 10 s (bands at 7 k-points) to 37 s (bands at 127 k-points) on 16 vCPUs (AMD EPYC), summing to 2.6 min.", "Gaussian-process model of a hybrid's correction to the bands, 3 runs: 2 to 3 s each on 4 vCPUs (AMD EPYC), summing to 7 s.", "HSE06+SOC single point with band energies, 2 runs (8 atoms, 16 k-points, light settings): 2.1 min (bands at 19 k-points) and 2.4 min (bands at 24 k-points) on 16 vCPUs (AMD EPYC).", "BoltzTraP2, band interpolation and Boltzmann transport (8 atoms, 8 bands, 339 irreducible k-points): 22 s on 4 vCPUs (AMD EPYC).", "BoltzTraP2, band interpolation and search for valleys (8 atoms, 8 bands, 339 irreducible k-points): 21 s on 4 vCPUs (AMD EPYC).", "Together these used 1.9 vCPU-hours."]}}